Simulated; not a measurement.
{"formula": "MnMoO4", "space_group": "P2/c", "property": "pair of antisites", "of": {"defect": "Mn and Mo on each other's sites", "charge": 0}, "method": {"name": "r²SCAN+U (U = 1.7 eV on Mn and 2.7 eV on Mo) supercell, relaxed in a fixed cell", "program": "dft", "known_error": "It wasn't checked against measurement; in our tests larger cells changed it by up to 0.52 eV, and may change it by more where the two atoms aren't neighbours or leave their sites."}, "notes": ["Two nearby atoms of unlike elements, from among Mn and Mo, were exchanged in an antiferromagnetic supercell of 96 atoms that repeats every 11.2 Å, and all atoms were relaxed in the fixed cell.", "Only the neutral defect was calculated, though in a crystal with a gap a charged one may cost less.", "The remaining notes are on the crystal's structure and ground state.", "In our tests on oxides of divalent Mn or Ni, the gap in r²SCAN with a U was mostly too narrow, by up to 1.8 eV.", "r²SCAN+U can choose the wrong magnetic order, or give one to a crystal that really has none."], "caution": "Some of these results are doubtful; see the notes after them.", "values": {"energy_to_exchange_two_nearby_atoms_eV": 2.39}, "structure": {"cell": {"a": 4.803, "b": 5.765, "c": 4.958, "beta": 90.62}, "sites": [["Mn", "2e", 0, 0.1867, 0.25], ["Mo", "2f", 0.5, 0.6864, 0.25], ["O", "4g", 0.248, 0.1242, 0.6015], ["O", "4g", 0.2874, 0.3966, 0.0542]], "relaxed_in": "r²SCAN+U (U = 1.7 eV on Mn and 2.7 eV on Mo)", "starting_structure": "a calculated one from the Materials Project"}, "ground_state": {"method": "r²SCAN+U", "program": "dft", "energy_above_hull_meV_per_atom": 0, "magnetic_order": "antiferromagnetic"}, "notes_on_the_results": {"notes": ["The cheapest pair is Mn–Mo (3.51 Å), whose exchange takes 2.39 eV.", "The mean distance to the atoms that were nearest to each site goes from 2.16 to 2.06 Å with Mo on Mn's site (6 O, which end at 1.87 to 2.15 Å) and from 1.84 to 1.90 Å with Mn on Mo's site (4 O, which end at 1.81 to 1.99 Å).", "The exchanged atoms' moments: Mo +1.0 μB, against +0.0 on its own site; Mn +2.6 μB, against +4.1 on its own site. Each is counted in a sphere whose size follows the atom's shortest bond, so part of a change can come from that. The crystal's gap in r²SCAN+U is 1.80 eV, and the swap leaves 1.0 electrons in it, about 0.4 eV above the valence band. Further filled levels lie up to about 0.2 eV above the valence band.", "With a U, electrons can settle in several states. Those beside the swap weren't fully searched, and no start moved an electron between atoms, so a lower state may have been missed.", "A learned potential (PET-OMat) gave DFT its first guesses, and found no other low minimum by pushing the atoms around this pair, leaving aside any in which it goes back. Also relaxed: Mn–Mo (3.55 Å), 0.23 eV higher; Mn–Mo (3.75 Å) from a pushed guess, 0.51 eV higher; Mn–Mo (3.75 Å) from its first guess, 0.59 eV higher."]}, "run_times": {"this_property": ["The learned potential PET-OMat, relaxations of a supercell with an antisite pair (96 atoms, 3 defect positions): 90 s on 16 vCPUs (AMD EPYC).", "r²SCAN+U relaxation in a fixed cell, 3 runs (96 atoms, 9 k-points, spin-polarised): from 74 s to 2.9 min (both of those: 6 steps) on 16 vCPUs, summing to 6.6 min.", "r²SCAN+U relaxation in a fixed cell, 3 runs (96 atoms, 9 k-points, spin-polarised): from 9 s (7 steps) to 14 s (9 steps) on one H100 GPU, summing to 36 s.", "r²SCAN+U single point, 9 runs (96 atoms, 9 k-points, spin-polarised): 3.4 to 18 min each on 4 vCPUs, summing to 60 min.", "r²SCAN+U single point (96 atoms, 16 k-points, spin-polarised): 1.9 min on 16 vCPUs (AMD EPYC).", "r²SCAN+U single point (24 atoms, 36 k-points, spin-polarised): 22 s on 4 vCPUs (Intel Xeon Platinum 8488C).", "r²SCAN+U single point (24 atoms, 64 k-points, spin-polarised): 9 s on 16 vCPUs (AMD EPYC).", "Together these used 6.8 vCPU-hours and 36 s of an H100.", "Its runs, timed or not, include those on the perfect crystal."]}}